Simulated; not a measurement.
{"formula": "Rb2ZnPu3O12", "space_group": "R-3m", "property": "magnetic ground state among collinear orders", "method": {"name": "r²SCAN", "program": "dft", "known_error": "On compounds of Ce, Yb and the actinides in our tests, it told rightly whether a magnet has a net moment or is an antiferromagnet in 29 of 41, and gave moments to 30 of 43 that have no magnetic order."}, "notes": ["The moments are spins alone, and a site's is that within a sphere whose radius is about 0.4 of its atom's shortest bond.", "A label such as O1 counts that element's sites, in the structure's order.", "The values with spin–orbit coupling rest on a further run, with no atom moved and the spins started along c. All the others leave it out. A small change in an actinide's spin doesn't show that the coupling matters little.", "A partly filled 5f shell has several states in r²SCAN, and a calculation can end in one that is up to 0.1 eV per atom above the lowest, with another gap and another ranking of the magnetic orders.", "The moments on plutonium are the spins alone, without the orbital moment, which opposes the spin and is usually as large or larger. The real moments on plutonium, and their order, may be quite different, or they may vanish.", "r²SCAN puts the filled 5f levels of plutonium too high and the empty ones too low, so the real gap may be much wider than r²SCAN's, as it was by 1.5 to 2 eV in our tests of three dioxides.", "With spin–orbit coupling a gap in r²SCAN is usually too narrow, so it needn't be nearer the real one than the gap without."], "caution": "Some of these results are doubtful; see the notes after them.", "structure": {"cell": {"a": 7.813, "c": 17.289}, "sites": [["Rb", "6c", 0, 0, 0.3751], ["Zn", "3a", 0, 0, 0], ["Pu", "9d", 0.5, 0, 0.5], ["O", "18h", 0.1301, 0.8699, 0.1933], ["O", "18h", 0.128, 0.872, 0.9358]], "relaxed_in": "r²SCAN", "starting_structure": "a calculated one from the Alexandria database"}, "values": {"magnetic_order": "antiferromagnetic", "kind_of_order_is_decided_in_this_method": false, "net_moment_μB_per_formula_unit": 0.0, "site_moments_μB": {"Pu": [1.72, -1.72, 1.06, -1.06], "O1": [0.08, -0.08, 0.0], "O2": [0.09, -0.09, 0.05, -0.05]}, "with_spin_orbit": {"sizes_of_spin_moments_μB": {"Pu": {"from": 0.99, "to": 1.59}}}, "without_it_on_the_same_k_points": {"sizes_of_spin_moments_μB": {"Pu": {"from": 1.06, "to": 1.72}}}, "list_of_orders_from_another_structure_or_filling": [{"order": "spins opposed in none of the Pu–Pu pairs at 3.90 Å, all at 6.19 Å and none at 6.76 Å", "energy_meV_per_magnetic_atom": -1.6}, {"order": "parallel spins", "energy_meV_per_magnetic_atom": 0}, {"order": "spins opposed in 2/3 of the Pu–Pu pairs at 3.90 Å, 1/3 at 6.19 Å and 2/3 at 6.76 Å", "energy_meV_per_magnetic_atom": 4.5}, {"order": "spins opposed in 2/3 of the Pu–Pu pairs at 3.90 Å, 2/3 at 6.19 Å and 2/3 at 6.76 Å", "energy_meV_per_magnetic_atom": 4.6}, {"order": "the ground state's order (spins opposed in 2/3 of the Pu–Pu pairs at 3.90 Å, 1/3 at 6.19 Å and 1/3 at 6.76 Å)", "energy_meV_per_magnetic_atom": 24}]}, "ground_state": {"method": "r²SCAN", "program": "dft", "energy_above_hull_meV_per_atom": 61}, "notes_on_the_results": {"notes": ["The lowest orders lie so close that the rougher and the final runs rank them differently, so the kind of order isn't decided.", "By their coarse meshes of k-points, the list's energies can be several meV off.", "The runs in the list of orders had another structure, spin state or filling of the orbitals than the ground state, so their energies don't measure the coupling of its spins.", "Spins are opposed in 2/3 of the Pu–Pu pairs at 3.91 Å. The spins form (110) layers 2.0 Å apart, two up and two down.", "This is the lowest state found from seven collinear starts. The list's distances and energies, per Pu, are from rougher runs with fewer k-points, on the structure to which parallel spins first relaxed. With the two compared states relaxed and with the full k-points, this state lies 2.0 meV per Pu below parallel spins. The order that is lowest in the list has no final run to set against this one, so the pattern of the opposed spins is in doubt. The list leaves out further states, from +24 up. In the list, the states at 0 and +4.6 are metals.", "Parallel spins gain 42 meV per Pu by a distortion that changes the crystal's symmetry, to which an opposed order led, and the comparison allows for that. Much of that gain may come from another filling of the f orbitals, and not from the atoms' moves.", "In its magnetic order, a distortion strains the crystal by up to 1.0% and shifts atoms by up to 0.09 Å, which is averaged out in the structure that is given. Before that averaging, 2/3 of Pu has 6 O at 1.86 to 2.10 Å and 1/3 has 6 O (2 at 1.82 and 4 at 2.19 Å).", "The ground state's band edges weren't searched for again with spin–orbit coupling, so its gap with that may be too wide."]}}